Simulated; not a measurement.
{"property": "formation energy and charge levels of a defect in a 2D semiconductor or insulator", "host": "monolayer GeSe (puckered)", "formula": "GeSe", "defect": "Sb on a site of Ge", "symbol": "Sb_Ge", "series": ["Atoms on a site of Ge, in monolayer GeSe, with what is put in changing", "Monolayers with Sb on the site of a cation, with the host changing"], "method": "Plane-wave PAW DFT in our DFT code, on a free-standing monolayer that repeats only in its plane, with no symmetry and no vibrations. r²SCAN+rVV10 made 71 rough relaxations in a cell of 48 sites at one k-point, from different sites, remade bonds, random moves and net spins, and from the lowest neutral shapes among 120 relaxations in the learned potential PET-MAD and in another. r²SCAN+rVV10 relaxed the lowest few at each charge in the main cell of 100 sites at Γ, and HSE06, which has no dispersion here, relaxed the lowest few of those, and each charge's shape at the next. r²SCAN+rVV10 also tried HSE06's lowest. rev-vdW-DF2 relaxed only r²SCAN+rVV10's lowest, or failing that HSE06's. Each of these three functionals has its own lattice, which is held. Forces were brought under 0.025 eV/Å. The charges from −2 to +2 were tried. The screened hybrid is a single point on HSE06's structure. It is r²SCAN with a share of exact exchange that follows the sheet's calculated screening, from 8% at short range to 100% at long range. Spin–orbit coupling is only in the values that name it, which are single points with any moment along the normal. Each listed charge's lowest state in the main cell was tested by our DFT code's search for lower electronic states. A charged cell is corrected to a lone defect by our own form of the dielectric-slab correction (after Komsa and others, Phys. Rev. X 4, 031044), with r²SCAN+rVV10's static polarisabilities and the far atoms' potentials.", "lab_check_and_known_error": "This kind missed its lab check for levels, sites and ionisation energies, and passed it for the type of doping. The levels were measured by tunnelling in Mo and W dichalcogenides on substrates, while these sheets are free, and are themselves uncertain by 0.1 to 0.35 eV. With spin–orbit shifts added, HSE06's one-electron levels missed 21 measured depths by 0.30 eV on average (14% of the gap, against a mark of 10%), mostly by being shallower, and ordered 87% of clearly different pairs rightly. Its charge transition levels missed 12 by 0.29 eV (15%), the screened hybrid's by 0.27 (14%), and both ordered only 55% rightly. HSE06 had the measured type of doping in 24 of 26 cases, and the site, shape or spin in 10 of 14, some of them measured on thicker crystals, and two hosts' ionisation energies missed by 3% on average. Before doubtful measurements were set aside those were 25 of 29, 10 of 15 and, for three hosts, 6%. No formation energy was checked against a measurement. In r²SCAN+rVV10, and mostly in Mo and W dichalcogenides, a cell about twice as large moved formation energies and levels by 0.02 eV on average (under 1% of the mean energy or gap), though a shallow carrier's can move by 0.2. In that functional VASP repeated 49 formation energies to 0.02 eV on average (0.7% of their mean size), and 99 levels to under 0.01 eV (0.3% of the gap). In 59 cases from across this kind, a search with three times the starts found an HSE06 state that was over 0.1 eV lower (4% of a typical gap) at 10 of 195 charges, by up to 0.85 eV, though at none in a Mo or W dichalcogenide.", "definitions": "A defect counts as named while its guests stay near their sites and no other atom leaves its own by most of a bond. Other defects of the same atoms, such as swaps, weren't searched in full. Charge transition levels are thermodynamic, between the lowest shapes and spins found at each charge, and include the weakly screened energy of charging a sheet in vacuum. Of the band gaps, only the screened hybrid's and G₀W₀'s have that energy too, so a level just beyond another method's edge (a negative depth) can be inside a free sheet's gap. The screened hybrid's depths can be a few tenths of an eV too large, as its gap is mostly wider than G₀W₀'s and lacks spin–orbit coupling. A substrate or a dielectric would narrow the gap, and make donors and acceptors shallower. A carrier spreads over the cell if its mean weight on the outer half of the atoms is over 60% of that on all. A charge that is only such a carrier isn't counted, and a method that doesn't hold a charge has no value for its levels. A defect that is positive at mid-gap acts as a donor, and one that is negative as an acceptor, while a neutral one may still be a deep trap. There two charges are given where a level lies within 0.1 eV, and a neutral defect's spread carrier counts as given up. The screening length is 2π times the in-plane polarisability. One-electron levels are Kohn–Sham eigenvalues above that method's valence band, aligned by the far atoms with no charge correction. They're among the ten bands on either side of the last filled one, less those that spread over the cell. Without spin or spin–orbit coupling each holds two electrons. HSE06's solid reservoirs have r²SCAN+rVV10's cells, which are scaled to its own minimum unless they hold layers, chains or molecules. In a limit that is rich in one of the host's elements, the monolayer sets the other's, and no further compound is considered. A method in which the monolayer is unstable against its elements has no such limits. Heights count from the bent sheet, and nearest atoms are in Å from the defect's middle, with z along the normal. Moments are Hirshfeld's. A small v is a vacancy.", "notes": ["Sb_Ge(-1) bends or strains the whole cell, so its energy depends on the cell's size.", "Sb_Ge(-2) fits the model of its charge poorly, so its correction is less sure.", "At the charge +2, r²SCAN+rVV10 didn't hold a further hole at the defect.", "In the screened hybrid the charge -2 isn't listed as stable, since it's the lowest only at Fermi levels where the perfect sheet itself traps carriers, or within 0.05 eV of those."], "host_values": {"lattice_constants_Å": {"HSE06": [3.798, 4.605], "r²SCAN+rVV10": [3.765, 4.633], "rev-vdW-DF2": [3.96, 4.285]}, "bonds_in_HSE06_Å": {"Ge–Se": [2.52, 2.57]}, "band_gap_eV": {"HSE06": 1.91, "screened hybrid": 2.65, "r²SCAN+rVV10": 1.61, "rev-vdW-DF2": 1.19, "r²SCAN+rVV10 with spin–orbit coupling": 1.57, "G₀W₀ from r²SCAN, on HSE06's structure": 2.65}, "valence_band_from_the_vacuum_eV": {"HSE06": -5.12, "screened hybrid": -5.51, "r²SCAN+rVV10": -4.99, "rev-vdW-DF2": -4.71, "r²SCAN+rVV10 with spin–orbit coupling": -4.97}, "static_screening_length_in_r²SCAN+rVV10_Å": 46.0, "carriers_trapped_by_the_perfect_sheet": {"about": "In the same cells and methods, the sheet with no defect was searched for a pair of holes or of electrons that traps itself, from joined atoms and broken bonds, and in HSE06 for a single carrier, from a few distortions. A positive depth means that they are lower trapped than in the band, and a negative one that the state is metastable. No barrier to trapping was calculated, and none of this was checked against a measurement.", "states": [{"carriers": "an electron", "structure_in_HSE06": "No bond is made or broken. The largest moment is 0.23 μB, on Ge.", "transition": "(0/-1)", "below_the_conduction_band_eV": {"HSE06": -0.34, "screened hybrid": 0.04}}, {"carriers": "two electrons", "structure_in_HSE06": "Of the host's atoms, these have drawn together: Ge–Ge from 3.94 to 2.61 Å, Ge–Se from 3.45 to 2.61 Å and Ge–Se from 3.45 to 2.74 Å. Of the host's atoms, these have drawn apart: Ge–Se from 2.57 to 3.12 Å, Ge–Se from 2.57 to 3.16 Å and Ge–Se from 2.57 to 3.47 Å. The sheet bends by 0.3 Å across the cell.", "transition": "(0/-2)", "below_the_conduction_band_eV": {"HSE06": -0.17, "screened hybrid": 0.22, "r²SCAN+rVV10": -0.33}}]}, "formation_energy_eV_per_formula_unit": {"HSE06": -0.36, "r²SCAN+rVV10": -0.17, "rev-vdW-DF2": -0.29}}, "formation_energy_when_neutral_eV": {"from solid Sb (R-3m) and diamond-structure Ge": {"HSE06": 0.98, "r²SCAN+rVV10": 0.9, "rev-vdW-DF2": 0.95}, "on the two limits": "They are lower bounds, since a guest's own compounds with the host's elements may form first, which can raise them by several eV.", "Ge-rich, with Sb from solid Sb (R-3m)": {"HSE06": 0.98, "r²SCAN+rVV10": 0.9, "rev-vdW-DF2": 0.95}, "Se-rich, with Sb from solid Sb (R-3m)": {"HSE06": 0.62, "r²SCAN+rVV10": 0.74, "rev-vdW-DF2": 0.66}}, "charge_with_the_Fermi_level_at_mid_gap": {"HSE06": "+1 or -1", "screened hybrid": "+1 or 0", "r²SCAN+rVV10": "+1 or 0", "rev-vdW-DF2": "+1 or 0"}, "charges_stable_within_the_gap": {"HSE06": [1, -1], "screened hybrid": [1, 0, -1]}, "charge_transition_levels": [{"transition": "(+1/0)", "from_the_vacuum_eV": {"HSE06": -4.03, "screened hybrid": -4.17, "r²SCAN+rVV10": -4.19, "rev-vdW-DF2": -4.1, "r²SCAN+rVV10 with spin–orbit coupling": -4.21}, "above_the_valence_band_eV": {"HSE06": 1.08, "screened hybrid": 1.34, "r²SCAN+rVV10": 0.8, "rev-vdW-DF2": 0.61, "r²SCAN+rVV10 with spin–orbit coupling": 0.76}, "below_the_conduction_band_eV": {"HSE06": 0.82, "screened hybrid": 1.31, "r²SCAN+rVV10": 0.81, "rev-vdW-DF2": 0.58, "r²SCAN+rVV10 with spin–orbit coupling": 0.8}, "notes_on_the_results": {"caution": ["In HSE06 the charge 0 is never the lowest (negative U)."]}}, {"transition": "(0/-1)", "from_the_vacuum_eV": {"HSE06": -4.12, "screened hybrid": -4.06, "r²SCAN+rVV10": -4.0, "rev-vdW-DF2": -3.87, "r²SCAN+rVV10 with spin–orbit coupling": -4.0}, "above_the_valence_band_eV": {"HSE06": 1.0, "screened hybrid": 1.46, "r²SCAN+rVV10": 0.98, "rev-vdW-DF2": 0.84, "r²SCAN+rVV10 with spin–orbit coupling": 0.97}, "below_the_conduction_band_eV": {"HSE06": 0.91, "screened hybrid": 1.2, "r²SCAN+rVV10": 0.62, "rev-vdW-DF2": 0.35, "r²SCAN+rVV10 with spin–orbit coupling": 0.6}, "notes_on_the_results": {"caution": ["In HSE06 the charge 0 is never the lowest (negative U)."]}}, {"transition": "(-1/-2)", "caution": "Some of these results are doubtful; see the notes after them.", "from_the_vacuum_eV": {"HSE06": -2.87, "screened hybrid": -2.92, "r²SCAN+rVV10": -2.96, "rev-vdW-DF2": -2.99, "r²SCAN+rVV10 with spin–orbit coupling": -2.96}, "above_the_valence_band_eV": {"HSE06": 2.25, "screened hybrid": 2.6, "r²SCAN+rVV10": 2.03, "rev-vdW-DF2": 1.72, "r²SCAN+rVV10 with spin–orbit coupling": 2.01}, "below_the_conduction_band_eV": {"HSE06": -0.34, "screened hybrid": 0.06, "r²SCAN+rVV10": -0.43, "rev-vdW-DF2": -0.54, "r²SCAN+rVV10 with spin–orbit coupling": -0.44}, "notes_on_the_results": {"caution": ["In HSE06 and the screened hybrid the perfect sheet's own level for trapped electrons is deeper than this one or within 0.2 eV of it, so in this step the defect holds them little better, if at all. At the charge -2 the same atoms were 0.3 eV lower as another defect, in r²SCAN+rVV10's rough search, though against the neutral state the counted one then gained most of that in the main cell."]}}, {"transition": "(+1/-1)", "from_the_vacuum_eV": {"HSE06": -4.08, "screened hybrid": -4.11, "r²SCAN+rVV10": -4.1, "rev-vdW-DF2": -3.99, "r²SCAN+rVV10 with spin–orbit coupling": -4.1}, "above_the_valence_band_eV": {"HSE06": 1.04, "screened hybrid": 1.4, "r²SCAN+rVV10": 0.89, "rev-vdW-DF2": 0.73, "r²SCAN+rVV10 with spin–orbit coupling": 0.87}, "below_the_conduction_band_eV": {"HSE06": 0.87, "screened hybrid": 1.25, "r²SCAN+rVV10": 0.72, "rev-vdW-DF2": 0.46, "r²SCAN+rVV10 with spin–orbit coupling": 0.7}}], "agreement_of_the_methods": "HSE06, r²SCAN+rVV10 and rev-vdW-DF2 agree on the sign of the formation energy from the elements, and span 0.08 eV, or 8% of the largest. HSE06, screened hybrid, r²SCAN+rVV10 and rev-vdW-DF2 agree on its charge at mid-gap, though a level lies close to there. From the vacuum, the 4 functionals' (+1/0) levels span 0.16 eV, or 8% of HSE06's gap. From the vacuum, the 4 functionals' (0/-1) levels span 0.25 eV, or 13% of HSE06's gap. From the vacuum, the 4 functionals' (-1/-2) levels span 0.12 eV, or 6% of HSE06's gap. From the vacuum, the 4 functionals' (+1/-1) levels span 0.12 eV, or 6% of HSE06's gap.", "states": [{"charge": 1, "method": "HSE06", "net_spin_μB": 0, "structure": "One Sb lies 0.05 Å sideways from a site of Ge, with 3 Se at 2.58 and 2.62 (×2) Å.", "Bader_charges_e": ["Sb +1.00"], "one_electron_levels_in_the_gap_eV": {"HSE06": [], "r²SCAN+rVV10 with spin–orbit coupling": ["1.35 (×2): empty", "1.47 (×2): empty"]}, "charge_correction_eV": 0.59, "nearest_atoms": ["Sb 0.00 0.00 1.30", "Se 0.00 0.60 -1.21", "Se -1.96 -1.74 1.21", "Se 1.96 -1.74 1.21", "Se 1.90 2.86 1.16", "Se -1.90 2.86 1.17", "Ge 3.88 0.06 1.28", "Ge -3.89 0.06 1.29"]}, {"charge": 0, "method": "HSE06", "net_spin_μB": 1, "structure": "One Sb lies 0.41 Å outwards from a site of Ge, with 2 Se at 2.62 Å. From it, that site's other neighbours are 1 Se at 3.17 Å. The sheet bends by 0.1 Å across the cell.", "largest_moments_μB": ["Sb 0.59", "Se 0.16"], "Bader_charges_e": ["Sb +0.70"], "one_electron_levels_in_the_gap_eV": {"HSE06": ["0.61: up, filled, 43% on Sb, 38% on Se, 19% on Ge", "1.75: down, empty, 39% on Sb, 32% on Ge, 29% on Se"], "r²SCAN+rVV10 with spin–orbit coupling": ["0.61: filled", "1.36: empty"]}, "nearest_atoms": ["Sb 0.00 0.00 1.69", "Se -1.96 -1.71 1.35", "Se 1.96 -1.71 1.34", "Se 0.00 0.58 -1.42", "Se 1.88 2.84 1.05", "Se -1.88 2.84 1.05", "Ge -1.87 -2.20 -1.16", "Ge 1.87 -2.20 -1.16", "Ge 3.85 0.11 1.29", "Ge -3.85 0.11 1.29"], "next_states_found": [{"higher_by_eV": {"HSE06": 0.02}, "net_spin_μB": 1, "structure": "One Sb lies 0.15 Å outwards and 0.24 Å sideways from a site of Ge, with 2 Se at 2.57 and 2.63 Å. From it, that site's other neighbours are 1 Se at 3.14 Å. The sheet bends by 0.2 Å across the cell."}]}, {"charge": -1, "method": "HSE06", "net_spin_μB": 0, "structure": "One Sb lies 0.66 Å inwards and 0.28 Å sideways from a site of Ge, with 2 Se at 2.62 and 2.65 Å and 1 Ge at 2.77 Å. From it, that site's other neighbours are 1 Se at 3.14 Å. Of the host's atoms, these have drawn together: Ge–Se from 3.45 to 2.74 Å. Of the host's atoms, these have drawn apart: Ge–Se from 2.57 to 3.22 Å. The sheet bends by 0.3 Å across the cell.", "Bader_charges_e": ["Sb +0.53"], "one_electron_levels_in_the_gap_eV": {"HSE06": ["0.21: filled, 46% on Se, 38% on Ge, 16% on Sb"], "r²SCAN+rVV10 with spin–orbit coupling": ["0.27 (×2): filled"]}, "charge_correction_eV": 0.54, "nearest_atoms": ["Sb 0.00 0.00 0.52", "Se 2.19 -1.38 0.90", "Se 0.32 1.26 -1.78", "Ge -1.50 -1.89 -0.83", "Se -2.05 -2.10 1.62", "Se -1.66 3.16 0.99", "Se 2.12 3.22 0.91", "Ge 2.13 -2.21 -1.47", "Ge -1.85 2.59 -1.45", "Ge -3.69 -0.14 1.49", "Se -3.48 0.61 -0.99", "Ge 4.02 0.44 1.02"], "next_states_found": [{"higher_by_eV": {"HSE06": 0.03}, "net_spin_μB": 0, "structure": "One Sb lies 0.47 Å inwards and 0.47 Å sideways from a site of Ge, with 2 Se at 2.58 and 2.66 Å and 1 Ge at 2.75 Å. From it, that site's other neighbours are 1 Se at 3.47 Å. Of the host's atoms, these have drawn together: Ge–Se from 3.45 to 2.76 Å. Of the host's atoms, these have drawn apart: Ge–Se from 2.57 to 3.25 Å. The sheet bends by 0.4 Å across the cell."}, {"higher_by_eV": {"HSE06": 0.24}, "net_spin_μB": 0, "structure": "One Sb lies 0.29 Å outwards and 1.24 Å sideways from a site of Ge, with 2 Se at 2.60 and 2.64 Å and 1 Ge at 2.82 Å. From it, that site's other neighbours are 1 Se at 3.83 Å. Of the host's atoms, these have drawn apart: Ge–Se from 2.57 to 3.71 Å. The sheet bends by 0.4 Å across the cell."}]}, {"charge": -2, "method": "HSE06", "net_spin_μB": 1, "structure": "One Se lies 0.84 Å outwards and 0.67 Å sideways from a site of Se, with 2 Ge at 2.55 Å and 1 Sb at 2.66 Å. One Sb lies 1.17 Å inwards and 0.22 Å sideways from a site of Ge, with 1 Se at 2.66 Å and 2 Ge at 2.81 and 2.84 Å. From it, that site's other neighbours are 2 Se at 3.12 and 3.19 Å. Those two sites are 2.53 Å apart. Of the host's atoms, these have drawn apart: Ge–Se from 2.57 to 3.12 Å. The sheet bends by 0.3 Å across the cell.", "largest_moments_μB": ["Sb 0.37", "Se 0.08", "Se 0.07", "Ge 0.06", "Ge 0.05"], "Bader_charges_e": ["Se -0.75", "Sb +0.28"], "one_electron_levels_in_the_gap_eV": {"HSE06": ["0.66: up, filled, 41% on Se, 31% on Ge, 28% on Sb", "1.39: down, empty, 39% on Ge, 35% on Se, 26% on Sb"], "r²SCAN+rVV10 with spin–orbit coupling": ["0.31: filled", "0.72: filled", "1.19: empty"]}, "charge_correction_eV": 2.23, "nearest_atoms": ["Se -0.01 0.90 -2.15", "Sb 0.03 -0.56 0.08", "Ge -2.15 2.18 -1.65", "Ge 2.13 2.20 -1.65", "Ge -1.67 -2.49 -1.04", "Ge 1.72 -2.54 -1.05", "Se 2.11 -2.46 1.40", "Se -2.15 -2.49 1.40", "Se -1.89 2.60 0.82", "Se 1.87 2.61 0.81", "Se -3.73 0.15 -1.25", "Se 3.71 0.16 -1.25", "Ge 3.77 -0.53 1.23", "Ge -3.79 -0.56 1.24"], "next_states_found": [{"higher_by_eV": {"HSE06": 0.39}, "net_spin_μB": 1, "structure": "One Se lies 0.81 Å outwards and 1.05 Å sideways from a site of Se, with 1 Ge at 2.51 Å and 1 Sb at 2.62 Å. From it, that site's other neighbours are 1 Ge at 3.85 Å. One Sb lies 0.51 Å beyond the sheet's outer plane of atoms, bridging two atoms, with 1 Se at 2.62 Å and 1 Ge at 2.74 Å. A site of Ge is empty, and around it Se–Se is 4.20 Å, against 3.79 Å in the perfect sheet. Those two sites are 2.57 Å apart. The sheet bends by 0.6 Å across the cell."}, {"higher_by_eV": {"HSE06": 0.45}, "net_spin_μB": 1, "structure": "One Sb lies 0.63 Å outwards and 0.80 Å sideways from a site of Ge, with 1 Se at 2.64 Å and 1 Ge at 2.67 Å. From it, that site's other neighbours are 2 Se at 3.17 and 3.69 Å. Of the host's atoms, these have drawn apart: Ge–Se from 2.57 to 3.34 Å. The sheet bends by 0.5 Å across the cell."}]}], "lowest_neutral_shapes_of_the_search": [{"method": "r²SCAN+rVV10, roughly, in the small cell", "above_the_lowest_eV": 0.0, "net_spin_μB": 1, "structure": "One Sb lies 0.41 Å outwards and 0.05 Å sideways from a site of Ge, with 2 Se at 2.62 Å. From it, that site's other neighbours are 1 Se at 3.16 Å."}, {"method": "r²SCAN+rVV10, roughly, in the small cell", "above_the_lowest_eV": 0.12, "net_spin_μB": 1, "structure": "One Sb lies 0.16 Å outwards and 0.25 Å sideways from a site of Ge, with 3 Se at 2.59, 2.64 and 3.11 Å."}, {"method": "r²SCAN+rVV10, roughly, in the small cell", "above_the_lowest_eV": 0.18, "net_spin_μB": 1, "structure": "One Sb lies 0.12 Å inwards and 0.17 Å sideways from a site of Ge, with 3 Se at 2.62, 2.78 and 2.80 Å."}, {"method": "r²SCAN+rVV10, roughly, in the small cell", "above_the_lowest_eV": 0.39, "net_spin_μB": 1, "structure": "One Sb lies 0.37 Å inwards and 0.32 Å sideways from a site of Ge, with 3 Se at 2.57, 2.66 and 2.99 Å and 1 Ge at 3.06 Å."}], "run_times": ["r²SCAN+rVV10 single point in our DFT code (48 atoms): 20 s on 4 vCPUs (AMD EPYC).", "r²SCAN+rVV10 rough relaxations of the search, up to eight in turn, in our DFT code, 16 runs (48 atoms): 90 to 2,933 s each on 4 vCPUs (AMD EPYC, Intel Xeon).", "relaxations with a learned potential, and not DFT (48 atoms): 11 s on one shared H100.", "relaxations with the learned potential PET-MAD, and not DFT (48 atoms): 67 s on 16 vCPUs (AMD EPYC).", "r²SCAN+rVV10 single point in our DFT code, 6 runs (100 atoms): 39 to 151 s each on 16 vCPUs (AMD EPYC, Intel Xeon).", "r²SCAN+rVV10 relaxation in our DFT code, 13 runs (100 atoms): 88 to 919 s each on 16 vCPUs (AMD EPYC, Intel Xeon).", "HSE06 single point in our DFT code (100 atoms): 10 s on one H200.", "HSE06 relaxation in our DFT code, 9 runs (100 atoms): 13 to 23 s each on one H200.", "HSE06 relaxation in our DFT code, 4 runs (100 atoms): 405 to 2,578 s each on 16 vCPUs (AMD EPYC, Intel Xeon).", "HSE06 relaxation in our DFT code, 3 runs (100 atoms): 20 to 29 s each on one H100.", "HSE06 search for a lower electronic state in our DFT code, 3 runs (100 atoms): 28 to 34 s each on one H200.", "r²SCAN+rVV10 search for a lower electronic state in our DFT code, 6 runs (100 atoms): 178 to 380 s each on 16 vCPUs (AMD EPYC, Intel Xeon).", "screened hybrid single point in our DFT code (100 atoms): 30 s on one H200.", "screened hybrid single point with a search for a lower electronic state in our DFT code, 3 runs (100 atoms): 38 to 88 s each on one H200.", "rev-vdW-DF2 single point in our DFT code (100 atoms): 35 s on 16 vCPUs (AMD EPYC).", "rev-vdW-DF2 relaxation with a search for a lower electronic state in our DFT code, 4 runs (100 atoms): 130 to 249 s each on 16 vCPUs (AMD EPYC, Intel Xeon).", "r²SCAN+rVV10 spin–orbit single point in our DFT code (100 atoms): 13 s on one H200.", "r²SCAN+rVV10 spin–orbit single point with a search for a lower electronic state in our DFT code, 3 runs (100 atoms): 11 to 30 s each on one H200.", "HSE06 search for a lower electronic state in our DFT code, 2 runs (100 atoms): 1,311 to 2,244 s each on 16 vCPUs (AMD EPYC, AMD EPYC 9755).", "HSE06 search for a lower electronic state in our DFT code (100 atoms): 33 s on one H100.", "screened hybrid single point with a search for a lower electronic state in our DFT code (100 atoms): 101 s on one H100.", "r²SCAN+rVV10 spin–orbit single point with a search for a lower electronic state in our DFT code (100 atoms): 31 s on one H100."]}